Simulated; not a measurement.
{"formula": "Y2Ga2Sn", "space_group": "P4/mbm", "property": "Bader charges", "method": {"name": "r²SCAN, with Bader's analysis of the density", "program": "our DFT code", "known_error": "In our tests on over 100 crystals, our DFT code's and VASP's mean charges of an element differed by 0.01 e in the median, and by about 0.3 e at most, in perchlorates, where our DFT code's match a calculation with all the electrons."}, "notes": ["A Bader charge is not an oxidation state: in a salt it's usually smaller, and in an alloy it also counts how the atoms share the space.", "Our own script averages the atoms' charges, and gives any maximum of the density on a bond between two like atoms of a non-metal or metalloid to those atoms.", "Electrons between the atoms, as in an electride, count as an atom's unless the density has a maximum there.", "The values leave out spin–orbit coupling."], "structure": {"cell": {"a": 7.208, "c": 4.395}, "sites": [["Y", "4g", 0.1739, 0.6739, 0], ["Ga", "4h", 0.3777, 0.8777, 0.5], ["Sn", "2b", 0, 0, 0.5]], "relaxed_in": "r²SCAN", "starting_structure": "a calculated one from the Open Quantum Materials Database"}, "values": {"mean_charges_e": {"Y": 1.54, "Ga": -1.16, "Sn": -0.77}, "mean_basin_volumes_Å3": {"Y": 17.2, "Ga": 24.4, "Sn": 31.1}}, "ground_state": {"method": "r²SCAN", "program": "our DFT code", "energy_above_hull_meV_per_atom": 50, "magnetic_order": "none"}, "run_times": {"this_property": ["Our DFT code, r²SCAN single point with Bader charges (10 atoms, 384 k-points): 24 s on 4 vCPUs (AMD EPYC)."]}}